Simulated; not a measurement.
{"formula": "Rb2U2HfTe6", "space_group": "C2/m", "property": "relaxed structure and formation energy", "method": {"name": "r²SCAN+rVV10", "program": "dft", "known_error": "On compounds of Pa to Cm in our tests, with or without rVV10, it missed over 50 measured formation enthalpies by 0.07 to 0.08 eV per atom and 147 volumes by 2.2% on average. Its competing phases and elements may have used any of our builds. Put on one zero, their energies agreed within 0.13 meV per atom in nine of ten, but about one magnetic run in fifty ended in another state."}, "notes": ["A learned potential took the relaxation's first steps, and DFT finished it. No distortion of lower symmetry was looked for, except any that an order of spins or orbitals brings, so the crystal may be unstable against one.", "The values with spin–orbit coupling rest on a further run, with no atom moved and the spins started along c. All the others leave it out. With Pa to Cm we haven't tested the coupling's effect on the formation energy against measurement, and it can differ much between functionals and between programs.", "The hull is built from a list of measured and predicted phases of these elements, in the same method. Most of those were relaxed by a learned potential and then loosely by DFT, which in a few left the potential's cell as it was.", "In our tests the cohesive energies of 22 transition metals missed by 0.4 eV per atom on average, and a compound carries its elements' errors in proportion.", "In our tests the cohesive energies of Th to Cm missed by up to 1 eV per atom.", "A label such as Te1 counts that element's sites, in the structure's order.", "Our list of phases has no other structure of this formula, so none was compared.", "A partly filled 5f shell has several states in r²SCAN, and a calculation can end in one that is up to 0.1 eV per atom above the lowest, with another gap and another ranking of the magnetic orders. In our tests, r²SCAN's volumes for metals with moments on uranium ran from 4% too small to 7% too large.", "The moments on uranium are the spins alone, without the orbital moment, which opposes the spin and is usually as large or larger. The real moments on uranium, and their order, may be quite different, and in many such metals they vanish.", "Uranium has no stable isotope, so this crystal is radioactive.", "r²SCAN+rVV10 can give a metal moments that are too large, or that the real one lacks, and can choose the wrong order."], "caution": "Some of these results are doubtful; see the notes after them.", "structure": {"cell": {"a": 7.626, "b": 13.116, "c": 9.021, "beta": 107.32}, "sites": [["Rb", "4g", 0, 0.1738, 0], ["U", "4h", 0, 0.3322, 0.5], ["Hf", "2c", 0, 0, 0.5], ["Te", "4i", 0.2415, 0, 0.3006], ["Te", "8j", 0.2286, 0.1539, 0.702]], "relaxed_in": "r²SCAN+rVV10", "before_relaxation": {"source": "a calculated one from the Alexandria database", "space_group": "C2/m", "cell": {"a": 7.475, "b": 12.899, "c": 9.273, "beta": 106.41}, "sites": [["Rb", "4g", 0, 0.1707, 0], ["U", "4h", 0, 0.3317, 0.5], ["Hf", "2c", 0, 0, 0.5], ["Te", "4i", 0.2497, 0, 0.304], ["Te", "8j", 0.2297, 0.1565, 0.6987]]}}, "values": {"formation_energy_eV_per_atom": -1.143, "energy_above_hull_meV_per_atom": 30, "cohesive_energy_eV_per_atom": 4.36, "band_gap_eV": 0.0, "states_at_fermi_level_per_eV_per_atom": 0.05, "unenhanced_sommerfeld_coefficient_mJ_per_K2_per_mol_of_atoms": 0.11, "density_g_per_cm3": 6.13, "volume_Å3_per_atom": 39.15, "magnetic_order": "ferromagnetic", "kind_of_order_is_decided_in_this_method": false, "net_moment_μB_per_formula_unit": 6.0, "formation_energy_with_spin_orbit_eV_per_atom": -1.122, "band_gap_with_spin_orbit_eV": 0.0, "states_at_fermi_level_with_spin_orbit_per_eV_per_atom": 0.13, "dimensions_of_bonding": 3, "is_polar": false, "nearest_neighbours_Å": {"Hf–Te": 2.92, "U–Te": 3.14, "Rb–Te": 3.6}, "neighbours": {"Rb": "6 Te (2 at 3.60, 2 at 3.62 and 2 at 3.65 Å)", "U": "6 Te (4 at 3.14 and 2 at 3.15 Å) [UTe₆ octahedron, angles 83 to 93°]", "Hf": "6 Te (4 at 2.92 and 2 at 2.93 Å) [HfTe₆ octahedron]", "Te1": "1 Hf at 2.93 Å, 2 U at 3.14 Å and 2 Rb at 3.60 Å", "Te2": "1 Hf at 2.92 Å, 2 U at 3.14 and 3.15 Å and 2 Rb at 3.62 and 3.65 Å"}, "lowest_mixture_of_other_formulas": [{"formula": "RbUTe2", "space_group": "R-3m", "share_of_atoms": 0.727, "formation_energy_eV_per_atom": -1.246, "structure_is_from": "Alexandria"}, {"formula": "HfTe2", "space_group": "P-3m1", "share_of_atoms": 0.273, "formation_energy_eV_per_atom": -0.981, "structure_is_from": "the Materials Project"}], "energy_above_that_mixture_meV_per_atom": 30}, "notes_on_the_results": {"notes": ["The states at the Fermi level are averaged over about 0.1 eV. Its bands overlap so little that this average may be what gives it most of them, so they and the Sommerfeld coefficient are only rough.", "Through its 6 Te, U shares edges with 3 U and 3 Hf. Through its 6 Te, Hf shares edges with 6 U. That count leaves out Rb.", "The formation energy is relative to bcc Rb, α-U, hcp Hf and trigonal Te.", "The magnetic order is undecided, since an order that lay near or below parallel spins in rougher runs has no final run on this structure.", "Any gap is under 0.05 eV, as the valence and conduction bands touch or nearly do. They are at most 0.02 eV apart. DFT can miss strong correlation in the 5f bands of uranium, so the real states at the Fermi level may be quite different.", "With spin–orbit coupling it has no gap, as the valence and conduction bands, of both spins together, overlap by at least 0.21 eV.", "Its bands, in r²SCAN+rVV10, touch or overlap only slightly, and that functional can close a real gap."]}, "run_times": {"relaxation_and_ground_state": ["The learned potential PET-OMat, first guess at the structure, which DFT may not use (11 atoms): 7 s on 4 vCPUs (Intel Xeon).", "r²SCAN+rVV10 single point (11 atoms, 3×3×3 k-mesh, spin-polarised): 7.4 min on 4 vCPUs (Intel Xeon).", "r²SCAN+rVV10 single point, 13 runs (spin-polarised): from 37 s (11 atoms, 96 k-points, light settings) to 2.9 min (11 atoms, 128 k-points) on 16 vCPUs, summing to 23 min.", "r²SCAN+rVV10 relaxation, 6 runs (spin-polarised): from 5.1 min (11 atoms, 245 k-points, 2 steps) to 98 min (22 atoms, 120 k-points, 9 steps) on 16 vCPUs (Intel Xeon), summing to 2.4 h.", "r²SCAN+rVV10 relaxation (22 atoms, 120 k-points, spin-polarised, 2 steps): 25 min on 32 vCPUs (AMD EPYC).", "r²SCAN+rVV10 single point, 8 runs: from 8 s (11 atoms, 96 k-points, light settings) to 3.1 min (11 atoms, 245 k-points, spin-polarised) on 16 vCPUs (Intel Xeon), summing to 15 min.", "r²SCAN+rVV10 relaxation, with its SCF unconverged (22 atoms, 120 k-points, spin-polarised): 20 min on 16 vCPUs (Intel Xeon).", "r²SCAN+rVV10 single point with band energies, 4 runs (11 atoms, 245 k-points, spin-polarised): from 66 s (bands at 2 k-points) to 3.6 min (bands at 305 k-points) on 16 vCPUs, summing to 11 min.", "r²SCAN+rVV10 single point with density of states (11 atoms, 48 k-points, 384-point k-mesh for the density of states, spin-polarised): 7.0 min on 16 vCPUs (Intel Xeon).", "r²SCAN+rVV10+SOC single point with density of states (11 atoms, 48 k-points, 384-point k-mesh for the density of states): 3.9 min on 16 vCPUs (AMD EPYC).", "r²SCAN+rVV10+SOC single point with band energies (11 atoms, 48 k-points, bands at 14 k-points): 4.0 min on 16 vCPUs (Intel Xeon).", "Together these used 74 vCPU-hours."]}}